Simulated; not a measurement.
{"formula": "Ba4PtO6", "space_group": "R-3c", "property": "a calculation that gave no result", "of": {"calculation": "a search for hops in a learned potential", "settings": {"ion": "O", "by": "vacancy"}}, "method": {"name": "a search for hops in a learned potential, for the crystal as relaxed in r²SCAN", "program": "UPET 0.3.1, and the DFT code"}, "notes": ["The remaining notes are on the crystal's structure and ground state.", "In our tests on compounds of Rh, Ir, Pd, Pt or Au with oxygen or a halogen, the gap in r²SCAN was typically 30 to 50% narrower than HSE06's, which may itself be too wide."], "structure": {"cell": {"a": 10.244, "c": 12.706}, "sites": [["Ba", "6a", 0, 0, 0.25], ["Ba", "18e", 0.3689, 0, 0.25], ["Pt", "6b", 0, 0, 0], ["O", "36f", 0.0217, 0.1769, 0.4057]], "relaxed_in": "r²SCAN", "starting_structure": "a measured one from the Crystallography Open Database"}, "ground_state": {"method": "r²SCAN", "program": "dft", "energy_above_hull_meV_per_atom": 0, "magnetic_order": "none"}, "notes_on_the_results": {"notes": ["No barrier is given for O by vacancies, since the search in the learned potential failed to reach the saddle of a hop that may decide the barrier, and a second search, in PET-OMat, gave no sound path either. So DFT had no sound path to calculate. The search ran in the learned potential PET-MAD, in a supercell of 66 atoms that repeats every 10.2 Å, with the crystal's lattice held. The vacancy and its saddles were then relaxed again in a cell of 198 atoms (16.3 Å), whose energies are given. The potential has no notion of charge. Energies are counted from the vacancy's lowest form. The lowest hops are one of 3.17 Å, with its saddle at 0.86 eV; one of 3.97 Å, at 1.64 eV; one of 2.97 Å in the ab plane, at 1.66 eV; one of 4.02 Å along ⟨201⟩, at 1.84 eV; one of 2.95 Å, at 2.00 eV. Of 7 candidate hops, 5 were followed to a saddle. As the potential relaxes them, without DFT, the hops that it followed to a saddle cross the crystal along c at 1.64 eV, which is at best an upper limit. That figure doesn't count as a value. Halfway along, and roughly relaxed by the potential in the smaller cell, one hop whose saddle wasn't reached lies at 0.45 eV. The search broke down there, so that is no result. The search was then repeated with PET-OMat as the potential. As the potential relaxes them, without DFT, the hops that it followed to a saddle cross the crystal in the ab plane at 1.70 eV, which is at best an upper limit. That figure doesn't count as a value. Halfway along, and roughly relaxed by the potential in the smaller cell, one hop whose saddle wasn't reached lies at 0.81 eV. The search broke down there, so that is no result. Every barrier, place, length and energy here, but the perfect crystal's, comes from structures that the learned potential relaxed and DFT didn't. Fixed settings of the search for hops, unless a run says otherwise: BFGS relaxes the defect's forms to 0.015 eV/Å or for 150 steps, whichever comes first. Each hop is first relaxed halfway along, in up to 5 of the roomiest ways past the atoms in between. Only hops that may bear on a barrier, and a few more, get a band, by one of those ways. Another way gets one only if its middle lies below that band's top, so a lower way can be missed. A band starts with 5 to 9 images between its ends, and has springs of 1 eV/Å² and the improved tangent. FIRE moves it to 0.3 eV/Å or for 25 steps, and then, with its top image climbing and looser limits for the others, to 0.04 eV/Å or for 80 steps. A band that passes a resting place is split there. A top image that hasn't settled is then moved on its own, by BFGS. A hop is given up if its ends relax to other places, if over 0.12 eV/Å is left on its top image, or if an atom jumps over 2.2 Å between images. In a larger cell BFGS relaxes each form and saddle to 0.01 eV/Å or for 110 steps, with a saddle kept from moving along its unstable mode, or along its band if none is found. It counts as lost there if its fastest atom's distance to one of its 4 nearest neighbours changes by over 0.3 Å. Any band still running 120 minutes into the search is stopped, and so is any relaxation at 180 minutes. Fixed settings of the denser bands in PET-MAD: up to 12 hops that still have no saddle, and may decide the easiest path or the barrier that was asked for, get such bands from two starts, and keep the lower. Those have 7 to 35 images between their ends, whatever number the run has set, and springs of 5 eV/Å². FIRE moves them whole for up to 250 steps, and only then do their top images climb, by BFGS. They are given up 220 minutes into the search, and in this potential the search's other two limits on time are 180 minutes longer than usual. Within one search, any second potential only recalculates the energies, with no atom moved, and its figures aren't given here."]}, "run_times": {"this_calculation": ["The learned potential PET-MAD, relaxations and nudged elastic bands for a vacancy's hops, then single points of the smaller cell in PET-OMat (65 atoms, at least 5 paths, minima and saddles relaxed again with 197 atoms): 17 min on 16 vCPUs (AMD EPYC).", "The learned potential PET-OMat, relaxations and nudged elastic bands for a vacancy's hops, then single points of the smaller cell in PET-MAD (65 atoms, at least 5 paths, minima and saddles relaxed again with 197 atoms): 5.6 min on 16 vCPUs (Intel Xeon).", "Together these used 6.0 vCPU-hours."]}}